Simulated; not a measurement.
{"formula": "Li2Mg3Pt2Ga", "space_group": "P-4m2", "property": "electric field gradients and quadrupole couplings", "method": {"name": "r²SCAN", "program": "dft", "known_error": "These runs use's own PAW data, which differ from the ground state's."}, "notes": ["The gradients are for atoms at rest. Vzz is the tensor's principal value of largest size. A coupling is the size of eQVzz/h, for the isotope's tabulated quadrupole moment Q (Stone, IAEA, INDC(NDS)-0833, 2021). A site's number counts its element's sites in the structure's order.", "Spin–orbit coupling is left out, which can move the gradients at and beside Pt. In our tests it moved some heavy elements' by next to nothing, and Bi's in Bi₂Se₃ by over half.", "We haven't compared a gradient at Pt with measurement, so the known error doesn't cover it."], "caution": "Some of these results are doubtful; see the notes after them.", "structure": {"cell": {"a": 4.442, "c": 6.305}, "sites": [["Li", "2g", 0, 0.5, 0.2638], ["Mg", "1a", 0, 0, 0], ["Mg", "1b", 0.5, 0.5, 0], ["Mg", "1c", 0.5, 0.5, 0.5], ["Pt", "2g", 0, 0.5, 0.7371], ["Ga", "1d", 0, 0, 0.5]], "relaxed_in": "r²SCAN", "starting_structure": "a calculated one from the Open Quantum Materials Database"}, "values": {"sites": {"Li": {"Vzz_1e21_V_per_m2": 0.02}, "Mg1": {"Vzz_1e21_V_per_m2": 0.28, "asymmetry": 0.0, "isotope": "25Mg", "quadrupole_coupling_size_MHz": 1.35, "highest_NQR_line_MHz": 0.406}, "Mg2": {"Vzz_1e21_V_per_m2": -0.2, "asymmetry": 0.0, "isotope": "25Mg", "quadrupole_coupling_size_MHz": 0.972, "highest_NQR_line_MHz": 0.292}, "Mg3": {"Vzz_1e21_V_per_m2": -0.25, "asymmetry": 0.0, "isotope": "25Mg", "quadrupole_coupling_size_MHz": 1.19, "highest_NQR_line_MHz": 0.358}, "Pt": {"Vzz_1e21_V_per_m2": 5.94, "asymmetry": 0.71, "Vzz_axis": "at right angles to c"}, "Ga": {"Vzz_1e21_V_per_m2": 1.47, "asymmetry": 0.0, "isotope": "69Ga", "quadrupole_coupling_size_MHz": 6.08, "highest_NQR_line_MHz": 3.04}}}, "ground_state": {"method": "r²SCAN", "program": "dft", "energy_above_hull_meV_per_atom": 0, "magnetic_order": "none"}, "notes_on_the_results": {"notes": ["At Pt, a coarser mesh of k-points changes the gradient by 10%.", "By Löwdin's projections in the DFT code, Pt's d orbitals hold 9.38 electrons, and dxy + dx²−y² − (dxz + dyz)/2 − dz² is −0.06, with z along the axis of Vzz. These counts move charge from anions to cations, so they compare only between sites with like neighbours, and to about 0.03 electron. A positive imbalance makes Vzz more positive, but uneven p orbitals, which aren't counted, often outweigh it.", "The gradient at Pt is what is left of large parts that cancel.", "At Li, Mg1, Mg2, Mg3 and Ga, a coarser mesh of k-points may change the gradient by up to a quarter, or by 0.04 × 10²¹ V/m² where it is small.", "At Li the asymmetry comes out as 0.98, and 7Li's coupling and highest NQR line as 0.021 and 0.012 MHz. Only Vzz is given as a value, and it shows only that the gradient is near zero, since in a metal so small a one may be mostly the k-mesh's noise.", "Where the asymmetry is near 1, Vzz's sign and axis say little."]}, "run_times": {"this_property": ["r²SCAN single point with electric field gradients (8 atoms, 3,042 k-points): 2.0 min on 4 vCPUs (Intel Xeon).", "r²SCAN single point with electric field gradients on a coarser k-mesh as a check (8 atoms, 1,372 k-points): 50 s on 4 vCPUs (Intel Xeon).", "r²SCAN single point (8 atoms, 720 k-points): 31 s on 4 vCPUs (Intel Xeon).", "Together these used 13 vCPU-minutes."]}}